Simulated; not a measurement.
{"formula": "CaPd5Au2", "space_group": "I4/mmm", "property": "relaxed structure and formation energy", "method": {"name": "r²SCAN", "program": "dft", "known_error": "On alloys and other crystals with few anions or none in our tests, it missed measured formation enthalpies by 0.05 eV per atom and volumes by 1.5% on average. Its competing phases and elements may have used one too. Put on one zero, their energies agreed within 0.13 meV per atom in nine of ten, but about one magnetic run in fifty ended in another state."}, "notes": ["A learned potential took the relaxation's first steps, and DFT finished it. No distortion of lower symmetry was looked for, except any that an order of spins or orbitals brings, so the crystal may be unstable against one.", "The values with spin–orbit coupling rest on a further run, with no atom moved. All the others leave it out.", "The hull is built from a list of measured and predicted phases of these elements, in the same method. Most of those were relaxed by a learned potential and then loosely by DFT, which in a few left the potential's cell as it was.", "In our tests the cohesive energies of 22 transition metals missed by 0.4 eV per atom on average, and a compound carries its elements' errors in proportion.", "The states at the Fermi level are averaged over about 0.1 eV.", "A label such as Pd1 counts that element's sites, in the structure's order.", "The formation energy is relative to fcc Ca, fcc Pd (ferromagnetic in r²SCAN, unlike the real metal; the moments lower that metal by about 10 meV per Pd atom) and fcc Au.", "Our list of phases has no other structure of this formula, so none was compared."], "values": {"formation_energy_eV_per_atom": -0.366, "energy_above_hull_meV_per_atom": 0, "cohesive_energy_eV_per_atom": 4.04, "band_gap_eV": 0.0, "states_at_fermi_level_per_eV_per_atom": 0.53, "unenhanced_sommerfeld_coefficient_mJ_per_K2_per_mol_of_atoms": 1.25, "density_g_per_cm3": 12.19, "volume_Å3_per_atom": 16.45, "magnetic_order": "none", "formation_energy_with_spin_orbit_eV_per_atom": -0.367, "band_gap_with_spin_orbit_eV": 0.0, "states_at_fermi_level_with_spin_orbit_per_eV_per_atom": 0.53, "dimensions_of_bonding": 3, "is_polar": false, "nearest_neighbours_Å": {"Ca–Pd": 2.84, "Pd–Au": 2.84, "Pd–Pd": 2.84}, "neighbours": {"Ca": "8 Pd at 2.84 Å and 4 Au at 2.89 Å [cuboctahedron]", "Pd1": "8 Pd at 2.84 Å and 4 Au at 2.89 Å [cuboctahedron]", "Pd2": "2 Ca at 2.84 Å, 6 Pd (2 at 2.84 and 4 at 2.89 Å) and 4 Au at 2.84 Å [cuboctahedron]", "Au": "10 Pd (8 at 2.84 and 2 at 2.89 Å) and 2 Ca at 2.89 Å [cuboctahedron]"}, "shortest_distances_of_other_pairs_Å": {"Au–Au": 3.93}, "lowest_mixture_of_other_formulas": [{"formula": "CaPd3Au2", "space_group": "P6/mmm", "share_of_atoms": 0.75, "formation_energy_eV_per_atom": -0.481, "structure_is_from": "Alexandria"}, {"formula": "Pd", "share_of_atoms": 0.25}], "energy_above_that_mixture_meV_per_atom": -5}, "structure": {"cell": {"a": 5.784, "c": 7.867}, "sites": [["Ca", "2a", 0, 0, 0], ["Pd", "2b", 0, 0, 0.5], ["Pd", "8f", 0.25, 0.25, 0.25], ["Au", "4c", 0, 0.5, 0]], "relaxed_in": "r²SCAN", "before_relaxation": {"source": "a guess, made by putting other elements into another crystal's structure, and relaxing or resizing it with learned potentials", "space_group": "I4/mmm", "cell": {"a": 5.872, "c": 7.677}, "sites": [["Ca", "2a", 0, 0, 0], ["Pd", "2b", 0, 0, 0.5], ["Pd", "8f", 0.25, 0.25, 0.25], ["Au", "4c", 0, 0.5, 0]]}}, "notes_on_the_results": {"notes": ["The relaxed crystal is itself among the listed phases, one built by analogy with a form of LiPd₅Au₂.", "No lower state came from starting with parallel or opposed spins."]}, "run_times": {"relaxation_and_ground_state": ["The learned potential PET-MAD, first guess at the structure, which DFT may not use (8 atoms): 13 s on 4 vCPUs (Intel Xeon).", "r²SCAN single point, 8 runs: from 9 s (8 atoms, 75 k-points, spin-polarised) to 26 s (16 atoms, 144 k-points, spin-polarised, light settings) on 4 vCPUs (AMD EPYC), summing to 1.9 min.", "r²SCAN single point (16 atoms, 144 k-points, spin-polarised, light settings): 15 s on 16 vCPUs (AMD EPYC).", "r²SCAN relaxation (8 atoms, 7×7×7 k-mesh, 6 steps): 23 s on 4 vCPUs (AMD EPYC).", "r²SCAN relaxation (8 atoms, 9×9×9 k-mesh, 6 steps): 16 s on 16 vCPUs (AMD EPYC).", "r²SCAN single point with band energies (8 atoms, 7×7×7 k-mesh, bands at 150 k-points): 23 s on 4 vCPUs (AMD EPYC).", "r²SCAN single point with density of states (8 atoms, 5×5×5 k-mesh, 10×10×10 k-mesh for the density of states): 13 s on 4 vCPUs (AMD EPYC).", "r²SCAN+SOC single point with density of states (8 atoms, 5×5×5 k-mesh, 10×10×10 k-mesh for the density of states): 16 s on 16 vCPUs (AMD EPYC).", "Together these used 25 vCPU-minutes."]}}